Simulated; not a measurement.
{"formula": "La2Ir3CuGa4", "space_group": "P-4m2", "property": "electric field gradients and quadrupole couplings", "method": {"name": "r²SCAN", "program": "dft", "known_error": "These runs use's own PAW data, which differ from the ground state's."}, "notes": ["The gradients are for atoms at rest. Vzz is the tensor's principal value of largest size. A coupling is the size of eQVzz/h, for the isotope's tabulated quadrupole moment Q (Stone, IAEA, INDC(NDS)-0833, 2021). A site's number counts its element's sites in the structure's order.", "Spin–orbit coupling is left out, which can move the gradients at and beside Ir. In our tests it moved some heavy elements' by next to nothing, and Bi's in Bi₂Se₃ by over half."], "caution": "Some of these results are doubtful; see the notes after them.", "values": {"sites": {"La": {"Vzz_1e21_V_per_m2": 5.38, "asymmetry": 0.64, "isotope": "139La", "quadrupole_coupling_size_MHz": 26.8, "highest_NQR_line_MHz": 5.5}, "Ir1": {"Vzz_1e21_V_per_m2": 6.31, "asymmetry": 0.0, "Vzz_axis": "along c", "isotope": "191Ir", "quadrupole_coupling_size_MHz": 124, "highest_NQR_line_MHz": 62.2}, "Ir2": {"Vzz_1e21_V_per_m2": -12.7, "asymmetry": 0.05, "Vzz_axis": "along c (towards a neighbouring Ga)", "isotope": "191Ir", "quadrupole_coupling_size_MHz": 250, "highest_NQR_line_MHz": 125}, "Cu": {"Vzz_1e21_V_per_m2": 4.48, "asymmetry": 0.0, "isotope": "63Cu", "quadrupole_coupling_size_MHz": 23.8, "highest_NQR_line_MHz": 11.9}, "Ga1": {"Vzz_1e21_V_per_m2": -2.14, "asymmetry": 0.0, "isotope": "69Ga", "quadrupole_coupling_size_MHz": 8.83, "highest_NQR_line_MHz": 4.42}, "Ga2": {"Vzz_1e21_V_per_m2": -2.46, "asymmetry": 0.0, "isotope": "69Ga", "quadrupole_coupling_size_MHz": 10.2, "highest_NQR_line_MHz": 5.09}, "Ga3": {"Vzz_1e21_V_per_m2": 5.54, "asymmetry": 0.27, "isotope": "69Ga", "quadrupole_coupling_size_MHz": 22.9, "highest_NQR_line_MHz": 11.6}}}, "structure": {"cell": {"a": 4.272, "c": 10.334}, "sites": [["La", "2g", 0, 0.5, 0.2491], ["Ir", "1a", 0, 0, 0], ["Ir", "2g", 0, 0.5, 0.6331], ["Cu", "1b", 0.5, 0.5, 0], ["Ga", "1c", 0.5, 0.5, 0.5], ["Ga", "1d", 0, 0, 0.5], ["Ga", "2g", 0, 0.5, 0.8769]], "relaxed_in": "r²SCAN", "starting_structure": "a calculated one from the Alexandria database"}, "ground_state": {"method": "r²SCAN", "program": "dft", "energy_above_hull_meV_per_atom": 46, "magnetic_order": "none"}, "notes_on_the_results": {"notes": ["By Löwdin's projections in the DFT code, Ir1's d orbitals hold 8.14 electrons, and dxy + dx²−y² − (dxz + dyz)/2 − dz² is −0.14, with z along the axis of Vzz; Ir2's d orbitals hold 8.16 electrons, and dxy + dx²−y² − (dxz + dyz)/2 − dz² is +0.01, with z along the axis of Vzz. These counts move charge from anions to cations, so they compare only between sites with like neighbours, and to about 0.03 electron. A positive imbalance makes Vzz more positive, but uneven p orbitals, which aren't counted, often outweigh it.", "The gradient at Ir1 and Ir2 is less sure than the known error says.", "At La, Cu, Ga1, Ga2 and Ga3, a coarser mesh of k-points may change the gradient by up to a quarter, or by 0.04 × 10²¹ V/m² where it is small."]}, "run_times": {"this_property": ["r²SCAN single point with electric field gradients (10 atoms, 2,250 k-points): 4.7 min on 4 vCPUs (Intel Xeon).", "r²SCAN single point with electric field gradients on a coarser k-mesh as a check (10 atoms, 968 k-points): 86 s on 4 vCPUs (Intel Xeon).", "r²SCAN single point (10 atoms, 486 k-points): 64 s on 4 vCPUs (Intel Xeon).", "Together these used 29 vCPU-minutes."]}}